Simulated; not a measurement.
{"step": "BHBr2* → BBr2* + H*", "face": "Mo(110)", "about": "Part of a network of reactions for the thermal atomic layer deposition of Mo on itself. The slab was cut from the crystal at rev-vdW-DF2's lattice (a = 3.149 Å), and is 6.7 Å thick, with its lowest 50% of atoms held. In rev-vdW-DF2's tests of this slab with Cl, CO and an adatom, a finer k-mesh than the energies' moved an energy of adsorption by up to 0.03 eV (1.5%), a wider cell (where the site was the same) by 0.02 eV (0.8%), and more held layers by 0.02 eV (0.9%), where the percentages are of those energies' mean size. ", "method": "Plane-wave PAW DFT in our DFT code. rev-vdW-DF2 made the structures and vibrations, from starts that learned potentials proposed, and r²SCAN+rVV10, optB88-vdW and RPBE are single points on those structures. optB88-vdW is close kin to rev-vdW-DF2, so their agreement shows little, and RPBE has no dispersion, so it binds large fragments too weakly. A star marks what is adsorbed. Each fragment is alone in its cell on a clean face, where a film that grows is crowded and rough. Energies are electronic, with no zero-point energy unless they say so. The slab is Mo64, with its lowest 32 atoms held, in a cell of 1.12 nm² by 22.5 Å, with a dipole correction. Its k-mesh is 2×2 shifted for structures and 3×3 for energies, which are extrapolated from a Gaussian smearing of 0.2 eV. Each energy had a search for lower electronic states. rev-vdW-DF2's also tested for a magnet, and the other methods have spin only where it found one. Wavenumbers are with the slab held still, so by the reduced mass the stretch of a bond to one of its atoms is too low, by up to about half where that atom is much the lighter. Reactants and products are each at their lowest found, and apart, from runs that aren't among those timed here. Free molecules and solids were relaxed in rev-vdW-DF2 too, in cells and meshes of their own, and each method has one cutoff for them and the slab. Atoms count as bonded within 1.22 times the sum of their covalent radii plus 0.1 Å, and hollows of different stacking aren't told apart.", "search": "The learned potential PET-MAD began 18 scans and 40 guesses with the bonds half made, and refined the lowest, which it also tried at 24 other places. Another learned potential climbed from 32 copies of the lowest tops. DFT tried 1 of the lowest paths, and a lower one may exist. Moves between sites and conformers are taken to be faster than the step. One calculator jumped between all these structures, which is the likely cause of any warning on its trajectory's energy.", "known_errors": ["Against 15 barriers of small molecules on Ru, Rh, Ir and NiAl, derived from measurements (three are those of functionals that match molecular beams, one of them RPBE), the mean absolute error was 0.41 eV (46% of the mean size) in rev-vdW-DF2, 0.50 (55%) in r²SCAN+rVV10, 0.35 (39%) in optB88-vdW and 0.16 (18%) in RPBE. On average rev-vdW-DF2 put the 7 from the gas 0.56 eV (77%) too low, the 5 splittings on the surface 0.29 eV (31%) too low and the 3 recombinations 0.28 eV (22%) too high. In rev-vdW-DF2, 29 differences between them of over 0.2 eV (0.87 on average) were 58% off, and 86% had the right sign. So rev-vdW-DF2 missed our pass mark (0.2 eV and 25%, with differences under 50% off and 85% right in sign). RPBE met it. Trends between faces are barely tested. No measured case had a halogen, a precursor or a large ligand, or was on Mo or a silicide.", "A random 162 steps were searched again on PET-MAD alone, about three times as hard and from another seed. In rev-vdW-DF2 its top was over 0.1 eV lower (about 14% of a typical barrier) in 24, and that much higher in 11. Only 10 of the lower ones were converged saddles that lead to the products, and those were at most 0.5 eV lower.", "As a test of the program alone, VASP made r²SCAN+rVV10 single points on the same structures for 1099 steps of smaller fragments without spin. Its barriers differed from our DFT code's by a mean 0.004 eV (0.6% of their mean size), and by at most 0.03."], "outcome": "On the lowest proposed path DFT couldn't converge this step's saddle, so the barrier is only an estimate, which may be too high or too low. The top is no stationary point: DFT relaxed it with its reacting coordinates held where PET-MAD's path was highest, and with springs on any other bond within the adsorbate that was about to part. ", "in_rev-vdW-DF2": {"apart": {"BHBr2*": "Br to 1 Mo (×2); B to 3 Mo; H to 1 Mo", "H*": "H to 3 Mo"}, "at_the_top": {"bonds_to_the_slab_Å": {"Br1–Mo(s)": [2.71], "B2–Mo(s)": [2.15, 2.44, 2.55], "H3–Mo(s)": [1.8], "Br4–Mo(s)": [2.69]}, "own_bonds_Å": {"Br1–B2": 2.06, "B2–Br4": 2.07}, "bader_charge_e": -0.92, "bader_charges_e": {"Br1": -0.46, "B2": 0.27, "H3": -0.28, "Br4": -0.46}, "work_function_eV": {"clean": 4.84, "with_it": 4.61}, "d_band_centre_of_the_bonded_atoms_when_clean_eV": -0.21, "largest_move_of_a_slab_atom_Å": 0.11, "wavenumbers_cm-1": "849i 18 51 72 115 117 168 242 416 477 586 1631", "structure_Å": "Br1 0.00 0.00 2.77; B2 0.49 1.68 1.69; H3 -0.72 3.08 1.61; Br4 1.94 2.77 2.70; Mo(s) 0.35 -0.31 0.11; Mo(s) -0.62 2.34 -0.02; Mo(s) 2.23 2.28 0.08"}}, "notes": ["BBr2* has no energy, as it relaxed to B* + 2 Br*.", "Past the top further bonds part, to give BBr* + Br* + H*, so the path doesn't end at the equation's products, and any backward rate follows only from detailed balance.", "No barrier was sought between the gas and its adsorbed state."], "run_times": ["a search for a fragment's poses with the learned potential PET-MAD (68 atoms): 613 s on 16 vCPUs (Intel Xeon).", "a search for a step's saddles with the learned potential PET-MAD (68 atoms): 444 s on 16 vCPUs (Intel Xeon).", "rev-vdW-DF2 search for a saddle and its ends in our DFT code, with the learned potential PET-MAD choosing the steps, 2 runs (68 atoms): 893 to 2,851 s each on 16 vCPUs (AMD EPYC, Intel Xeon).", "rev-vdW-DF2 relaxation of a slab in our DFT code (64 atoms): 29 s on 16 vCPUs (AMD EPYC).", "rev-vdW-DF2 single point on a slab in our DFT code, with a search for lower electronic states, 3 runs (64 to 68 atoms): 19 to 760 s each on 16 vCPUs (AMD EPYC, Intel Xeon).", "r²SCAN+rVV10 single point on a slab in our DFT code, with a search for lower electronic states, 2 runs (64 to 68 atoms): 123 to 209 s each on 16 vCPUs (AMD EPYC).", "optB88-vdW single point on a slab in our DFT code, with a search for lower electronic states, 2 runs (64 to 68 atoms): 37 to 57 s each on 16 vCPUs (AMD EPYC).", "RPBE single point on a slab in our DFT code, with a search for lower electronic states, 2 runs (64 to 68 atoms): 32 to 36 s each on 16 vCPUs (AMD EPYC).", "searches for saddles and their ends with a learned potential, and not DFT (68 atoms): 19 s on one shared H100.", "rev-vdW-DF2 force constants of an adsorbate by finite differences in our DFT code (68 atoms): 613 s on 16 vCPUs (Intel Xeon)."]}